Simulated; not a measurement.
{"formula": "ZnMnCr4Se8", "space_group": "F-43m", "property": "orbital make-up of the electronic states", "method": {"name": "r²SCAN, with Löwdin's projections of the states", "program": "our DFT code", "known_error": "In our tests on 61 crystals, our DFT code and VASP agreed within 0.05 eV on a centre and 1 point on a share nine times in ten, but another choice of orbitals often changes a share by 10 to 60% of itself, and typically moves a centre by 0.1 eV, or by 0.3 for an early metal's d and 0.7 for a metal's p."}, "notes": ["Our DFT code projects the states on free atoms' orbitals, made orthogonal by Löwdin's method, and our own script averages over energy, so counts and shares are approximate.", "A shell's centre is the mean energy of the middle 80% of its filled states, over all its element's atoms, and its marks are the means around their 10% and 90% points. Its count includes its share of the bonds, so a formally empty shell has one too.", "In our tests against measurement (in arXiv:1505.05245 and arXiv:2007.11150), r²SCAN put the d states of Zn and Cd 1.6 to 3.2 eV too high.", "The shares of the highest filled and the lowest empty state are means over any states that are degenerate with them. Those within 0.3 eV can differ, since a flatter band nearby can outweigh that state.", "The rest of the states lies in shells that aren't named, such as most elements' outer s, or in no orbital, as between the atoms. Most metals' empty p shells aren't projected on, so their neighbours' counts and shares take in part of that weight.", "These states are calculated without spin–orbit coupling, which would split Se 4p.", "The remaining notes are on the crystal's structure and ground state.", "r²SCAN can choose the wrong magnetic order, or give one to a crystal that really has none."], "caution": "The crystal's structure or ground state is in some doubt; see the notes after the results.", "values": {"filled_shells": {"Zn 3d": {"electrons_per_atom": 10.0, "centre_eV": -7.12, "lower_mark_eV": -7.2, "upper_mark_eV": -6.8}, "Mn 3d": {"electrons_per_atom": 5.3, "centre_eV": -3.36, "lower_mark_eV": -4.6, "upper_mark_eV": -1.7}, "Cr 3d": {"electrons_per_atom": 4.7, "centre_eV": -2.34, "lower_mark_eV": -4.8, "upper_mark_eV": -1.2}, "Se 4p": {"electrons_per_atom": 4.8, "centre_eV": -3.06, "lower_mark_eV": -5.1, "upper_mark_eV": -1.2}}, "shares_within_0.3_eV_of_the_valence_band_top_percent": {"Se 4p": 80, "Cr 3d": 11, "Mn 3d": 5, "Zn 3d": 1, "the rest": 3}, "shares_within_0.3_eV_of_the_conduction_band_bottom_percent": {"Cr 3d": 58, "Se 4p": 25, "Mn 3d": 1, "the rest": 16}, "shares_of_the_highest_filled_state_percent": {"Se 4p": 90, "Mn 3d": 6, "Cr 3d": 1, "Zn 3d": 1, "the rest": 3}, "shares_of_the_lowest_empty_state_percent": {"Cr 3d": 66, "Se 4p": 14, "the rest": 19}, "other_spins_edge_below_the_valence_band_top_eV": 0.58, "other_spins_edge_above_the_conduction_band_bottom_eV": 0.17, "top_and_bottom_have_opposite_spins": false}, "structure": {"cell": {"a": 10.598}, "sites": [["Zn", "4a", 0, 0, 0], ["Mn", "4c", 0.25, 0.25, 0.25], ["Cr", "16e", 0.6251, 0.6251, 0.6251], ["Se", "16e", 0.3857, 0.3857, 0.3857], ["Se", "16e", 0.8656, 0.8656, 0.8656]], "relaxed_in": "r²SCAN", "starting_structure": "a guess, made by putting other elements into another crystal's structure, and relaxing or resizing it with learned potentials"}, "ground_state": {"method": "r²SCAN", "program": "our DFT code", "energy_above_hull_meV_per_atom": 0, "magnetic_order": "ferromagnetic"}, "notes_on_the_results": {"notes": ["Energies are from the valence-band top, and states are counted down to −12 eV, or −17 for Zn 3d, Cr 3d and Se 4p. A shell may have gaps between its marks, so its centre is a mean and needn't be a level. Weight in a distant band can pull a mark far out, and the centre too.", "The remaining notes are on the crystal's structure and ground state.", "The gap depends on the magnetic order: on the k-points of the final runs in r²SCAN, an order with opposed spins at +9.5 meV per Mn or Cr atom has a gap about 0.4 eV wider than the given order's.", "Without a U, the gap in r²SCAN of a compound with moments on an open d shell can be several times too narrow."]}, "run_times": {"this_property": ["Our DFT code, r²SCAN single point with density of states (14 atoms, 5×5×5 k-mesh, 9×9×9 k-mesh for the density of states, spin-polarised): 52 s on 16 vCPUs (AMD EPYC)."]}}